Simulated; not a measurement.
{"formula": "Sc2Mg5In", "space_group": "Amm2", "property": "plasma frequency and Fermi velocity", "method": {"name": "r²SCAN", "program": "The DFT code and BoltzTraP2 26.3.1", "known_error": "In our tests on 28 metals, its plasma frequencies missed the measured ones by 13% in the median and were mostly too high, most of all in the magnets Fe and FeSn, at 1.7 and 2.6 times the measured."}, "notes": ["BoltzTraP2 interpolated the bands from 483 irreducible k-points. The sums over the Fermi surface are at 300 K, without spin–orbit coupling. The plasma frequency is Drude's, unscreened. All electrons are taken to have one mean free path λ, which isn't calculated. Correlations that make electrons heavier are left out."], "values": {"plasma_frequency_eV": 3.58, "rms_fermi_velocity_1e5_m_per_s": 4.26, "resistivity_times_mean_free_path_1e-16_ohm_m2": 18.2, "lowest_plasma_frequency_eV": 3.45, "highest_plasma_frequency_eV": 3.73, "resistivity_times_mean_free_path_along_best_axis_1e-16_ohm_m2": 16.0, "resistivity_times_mean_free_path_along_worst_axis_1e-16_ohm_m2": 21.2}, "structure": {"cell": {"a": 5.04, "b": 6.276, "c": 11.298}, "sites": [["Sc", "2a", 0, 0, 0], ["Sc", "2b", 0.5, 0, 0.3488], ["Mg", "2a", 0, 0, 0.5087], ["Mg", "4d", 0, 0.2455, 0.253], ["Mg", "4e", 0.5, 0.2497, 0.5967], ["In", "2b", 0.5, 0, 0.847]], "relaxed_in": "r²SCAN", "starting_structure": "a calculated one from the Open Quantum Materials Database"}, "ground_state": {"method": "r²SCAN", "program": "dft", "energy_above_hull_meV_per_atom": 24, "magnetic_order": "none"}, "notes_on_the_results": {"notes": ["The plasma frequency is 3.73 eV along b, 3.55 along a and 3.45 along c, with a root mean square of 3.58. On their own k-mesh, these sums have 0.60 states per eV and atom at the Fermi level.", "The resistivity times λ is 16.0 × 10⁻¹⁶ Ω m² along a, 18.1 along b and 21.2 along c, with a harmonic mean of 18.2."]}, "run_times": {"this_property": ["r²SCAN single point with band energies (8 atoms, 280 k-points, bands at 80 k-points): 23 s on 4 vCPUs (AMD EPYC).", "r²SCAN single point with band energies, 4 runs (8 atoms, 280 k-points): from 11 s (bands at 195 k-points) to 22 s (bands at 320 k-points) on 16 vCPUs (AMD EPYC), summing to 64 s.", "BoltzTraP2, band interpolation and Boltzmann transport, 3 runs (8 atoms, 6 bands): from 4 s (195 irreducible k-points) to 6 s (483 irreducible k-points) on 4 vCPUs (AMD EPYC), summing to 15 s.", "Together these used 20 vCPU-minutes."]}}